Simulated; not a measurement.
{"formula": "AgPtO2", "space_group": "C2/m", "property": "orbital make-up of the electronic states", "method": {"name": "r²SCAN, with Löwdin's projections of the states", "program": "our DFT code", "known_error": "In our tests on 61 crystals, our DFT code and VASP agreed within 0.05 eV on a centre and 1 point on a share nine times in ten, but another choice of orbitals often changes a share by 10 to 60% of itself, and typically moves a centre by 0.1 eV, or by 0.3 for an early metal's d and 0.7 for a metal's p."}, "notes": ["Our DFT code projects the states on free atoms' orbitals, made orthogonal by Löwdin's method, and our own script averages over energy, so counts and shares are approximate.", "A shell's centre is the mean energy of the middle 80% of its filled states, over all its element's atoms, and its marks are the means around their 10% and 90% points. Its count includes its share of the bonds, so a formally empty shell has one too.", "What a shell has below the lowest energy that is counted, as in the 2s bands of N, O and F, is left out, so its count can be short.", "Energies are from the valence-band top, and states are counted down to −12 eV. A shell may have gaps between its marks, so its centre is a mean and needn't be a level. Weight in a distant band can pull a mark far out, and the centre too.", "The shares of the highest filled and the lowest empty state are means over any states that are degenerate with them. Those within 0.3 eV can differ, since a flatter band nearby can outweigh that state.", "The rest of the states lies in shells that aren't named, such as most elements' outer s, or in no orbital, as between the atoms. Most metals' empty p shells aren't projected on, so their neighbours' counts and shares take in part of that weight.", "These states are calculated without spin–orbit coupling, which would split Pt 5d.", "The remaining notes are on the crystal's structure and ground state.", "r²SCAN puts Cu's and Ag's filled d levels too high, so such a compound's gap is typically 0.8 to 1.5 eV too narrow, and can close."], "caution": "The crystal's structure or ground state is in some doubt; see the notes after the results.", "values": {"filled_shells": {"Ag 4d": {"electrons_per_atom": 9.7, "centre_eV": -3.77, "lower_mark_eV": -5.5, "upper_mark_eV": -2.3}, "Pt 5d": {"electrons_per_atom": 8.0, "centre_eV": -3.89, "lower_mark_eV": -7.5, "upper_mark_eV": -1.3}, "O 2p": {"electrons_per_atom": 4.9, "centre_eV": -5.04, "lower_mark_eV": -7.7, "upper_mark_eV": -1.4}}, "shares_within_0.3_eV_of_the_valence_band_top_percent": {"O 2p": 44, "Pt 5d": 34, "Ag 4d": 15, "the rest": 7}, "shares_within_0.3_eV_of_the_conduction_band_bottom_percent": {"Pt 5d": 47, "O 2p": 19, "Ag 4d": 7, "the rest": 28}, "shares_of_the_highest_filled_state_percent": {"O 2p": 48, "Pt 5d": 31, "Ag 4d": 16, "the rest": 6}, "shares_of_the_lowest_empty_state_percent": {"Pt 5d": 48, "O 2p": 16, "Ag 4d": 8, "the rest": 28}}, "structure": {"cell": {"a": 10.624, "b": 3.081, "c": 6.453, "beta": 94.83}, "sites": [["Ag", "4i", 0.1387, 0, 0.449], ["Pt", "4i", 0.3842, 0, 0.0557], ["O", "4i", 0.069, 0, 0.7526], ["O", "4i", 0.1833, 0, 0.1291]], "relaxed_in": "r²SCAN", "starting_structure": "a calculated one from the Alexandria database"}, "ground_state": {"method": "r²SCAN", "program": "our DFT code", "energy_above_hull_meV_per_atom": 51, "magnetic_order": "none"}, "notes_on_the_results": {"notes": ["The remaining notes are on the crystal's structure and ground state.", "Another structure of this formula, one from the Materials Project in space group P2/m, lies 28 meV per atom below the crystal."]}, "run_times": {"this_property": ["Our DFT code, r²SCAN single point with density of states (8 atoms, 500 k-points, 3,249-point k-mesh for the density of states): 24 s on 16 vCPUs (AMD EPYC)."]}}